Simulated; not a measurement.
{"formula": "Ca3Ga3NbSi2O14", "space_group": "P321", "property": "phonon spectrum", "method": {"name": "harmonic phonons by finite displacements in r²SCAN", "program": "The DFT code for the forces and phonopy 4.13 for the interpolation, with our own scripts for the force constants and sums", "known_error": "In our tests of r²SCAN on insulators without moments, the highest optical frequency at Γ, without any longitudinal shift, was typically 1.3% from the measured one (91 crystals) and the entropy at 298 K 1.2% (62), with nine in ten within about 6 and 4%, but one soft polar mode was 30% too low."}, "notes": ["The force constants are from frozen waves at 4 distinct wavevectors, on a superlattice that is at least 9 Å across.", "The LO–TO splitting is from Born charges and ε∞ found by perturbation theory with r²SCAN.", "The optical frequencies at Γ are without the shift of the longitudinal modes.", "On a superlattice under 10 Å across the displacements may be off by 5% or more, since it has few of the long waves on which they rest.", "The sums over the modes are given whether or not the crystal survives to each temperature, and leave out anharmonicity and thermal expansion.", "An instability between the calculated wavevectors could be missed, as could a weak one to a uniform strain.", "The Debye temperature is that of a Debye spectrum with the same mean frequency, and can lie far from the usual one, which rests on the sound waves.", "The dispersion's lines are in the reciprocal axes of the conventional cell, and run from Γ up to the wave that doubles the primitive cell. A point with * is interpolated, which is least sure for the lowest branches, and can make a real mode imaginary. At ζ = 0 the longitudinal modes have their shift for that direction. On a superlattice under 10 Å across, a low mode with * can be off by half or more, as one was in our test of HfVGe.", "The remaining notes are on the crystal's structure and ground state.", "In a wide-gap oxide of Ti, V, Nb, Ta, Mo or W, the gap in r²SCAN is typically 0 to 15% below the measured edge of absorption, by our tests."], "values": {"has_imaginary_modes": false, "highest_frequency_cm-1": 1040, "optical_frequencies_at_gamma_cm-1": [49, 73, 73, 110, 113, 113, 138, 148, 148, 156, 158, 158, 170, 177, 177, 200, 208, 208, 230, 230, 232, 232, 239, 249, 270, 275, 275, 304, 304, 311, 312, 312, 332, 334, 334, 366, 446, 446, 460, 460, 482, 482, 520, 539, 539, 567, 567, 580, 594, 613, 613, 622, 627, 636, 636, 688, 688, 780, 872, 872, 883, 886, 927, 927, 996, 997], "highest_longitudinal_frequency_at_gamma_cm-1": 1037, "frequencies_at_zone_boundary_cm-1": {"M": [38, 61, 72, 78, 79, 93, 99, 110, 121, 123, 135, 140, 150, 154, 173, 175, 187, 192, 194, 207, 210, 220, 225, 228, 233, 253, 266, 272, 274, 294, 295, 297, 313, 316, 321, 325, 333, 336, 367, 449, 450, 453, 480, 486, 487, 526, 552, 561, 569, 581, 596, 600, 602, 606, 617, 621, 640, 668, 692, 693, 780, 871, 884, 885, 906, 924, 963, 996, 996], "A": [40, 40, 91, 91, 100, 110, 112, 112, 116, 116, 137, 154, 154, 161, 161, 179, 179, 190, 203, 204, 208, 208, 218, 218, 223, 238, 252, 259, 259, 268, 289, 289, 292, 294, 332, 332, 359, 359, 393, 452, 452, 461, 461, 500, 500, 510, 534, 534, 570, 575, 575, 579, 579, 600, 638, 638, 643, 682, 682, 718, 799, 876, 876, 887, 892, 916, 916, 1014, 1040], "L": [50, 71, 82, 90, 94, 101, 108, 117, 134, 134, 140, 143, 152, 152, 164, 174, 178, 187, 189, 199, 204, 207, 211, 216, 242, 245, 251, 256, 260, 269, 283, 290, 307, 315, 316, 330, 354, 360, 388, 446, 464, 469, 471, 492, 503, 514, 524, 526, 569, 572, 575, 578, 587, 611, 632, 638, 648, 669, 686, 696, 797, 876, 887, 887, 897, 911, 925, 1019, 1026]}, "dispersion_cm-1": {"(ζ, 0, 0)": {"ζ = 0": [0, 0, 0, 49, 73, 102, 110, 113, 113, 138, 148, 155, 156, 158, 162, 170, 177, 178, 200, 208, 210, 230, 232, 232, 239, 249, 261, 270, 275, 291, 304, 307, 311, 312, 313, 332, 334, 342, 366, 446, 460, 460, 474, 482, 488, 520, 539, 565, 567, 580, 581, 594, 613, 613, 622, 627, 636, 674, 688, 697, 780, 872, 883, 886, 903, 927, 963, 996, 997], "ζ = 1/4*": [26, 36, 51, 72, 78, 96, 102, 109, 117, 132, 134, 147, 155, 158, 171, 171, 185, 189, 191, 211, 211, 220, 230, 233, 238, 246, 260, 270, 282, 287, 300, 302, 311, 314, 320, 328, 335, 337, 367, 448, 455, 456, 477, 484, 488, 523, 544, 564, 568, 580, 587, 596, 610, 610, 620, 623, 638, 671, 690, 695, 780, 871, 883, 885, 904, 926, 963, 996, 997], "ζ = 1/2": [38, 61, 72, 78, 79, 93, 99, 110, 121, 123, 135, 140, 150, 154, 173, 175, 187, 192, 194, 207, 210, 220, 225, 228, 233, 253, 266, 272, 274, 294, 295, 297, 313, 316, 321, 325, 333, 336, 367, 449, 450, 453, 480, 486, 487, 526, 552, 561, 569, 581, 596, 600, 602, 606, 617, 621, 640, 668, 692, 693, 780, 871, 884, 885, 906, 924, 963, 996, 996]}, "(ζ, ζ, 0)": {"ζ = 0": [0, 0, 0, 49, 73, 102, 110, 113, 113, 138, 148, 155, 156, 158, 162, 170, 177, 178, 200, 208, 210, 230, 232, 232, 239, 249, 261, 270, 275, 291, 304, 307, 311, 312, 313, 332, 334, 342, 366, 446, 460, 460, 474, 482, 488, 520, 539, 565, 567, 580, 581, 594, 613, 613, 622, 627, 636, 674, 688, 697, 780, 872, 883, 886, 903, 927, 963, 996, 997], "ζ = 1/3*": [33, 49, 49, 88, 95, 95, 97, 125, 125, 135, 135, 138, 140, 161, 161, 165, 190, 190, 194, 210, 210, 219, 220, 220, 251, 251, 266, 278, 278, 288, 296, 296, 314, 314, 314, 324, 335, 335, 368, 449, 451, 451, 480, 487, 487, 526, 558, 558, 568, 580, 600, 600, 601, 603, 618, 618, 652, 652, 692, 692, 780, 868, 884, 884, 918, 918, 961, 996, 996], "ζ = 1/2": [38, 61, 72, 78, 79, 93, 99, 110, 121, 123, 135, 140, 150, 154, 173, 175, 187, 192, 194, 207, 210, 220, 225, 228, 233, 253, 266, 272, 274, 294, 295, 297, 313, 316, 321, 325, 333, 336, 367, 449, 450, 453, 480, 486, 487, 526, 552, 561, 569, 581, 596, 600, 602, 606, 617, 621, 640, 668, 692, 693, 780, 871, 884, 885, 906, 924, 963, 996, 996]}, "(0, 0, ζ)": {"ζ = 0": [0, 0, 0, 73, 73, 73, 113, 113, 117, 148, 148, 156, 158, 158, 160, 177, 177, 189, 200, 208, 208, 230, 230, 232, 232, 239, 256, 270, 275, 275, 304, 304, 311, 312, 312, 334, 334, 366, 375, 446, 446, 460, 460, 482, 482, 530, 539, 539, 567, 567, 580, 613, 613, 622, 627, 636, 636, 688, 688, 725, 780, 872, 872, 886, 887, 927, 927, 997, 1037], "ζ = 1/4*": [26, 44, 74, 79, 82, 107, 114, 115, 125, 126, 134, 148, 153, 163, 171, 176, 181, 182, 200, 202, 212, 212, 223, 224, 232, 237, 247, 255, 273, 277, 284, 290, 301, 325, 334, 335, 347, 348, 388, 447, 450, 455, 464, 489, 497, 519, 527, 545, 570, 572, 575, 587, 602, 606, 634, 640, 640, 684, 688, 720, 791, 873, 874, 886, 890, 921, 922, 1005, 1039], "ζ = 1/2": [40, 40, 91, 91, 100, 110, 112, 112, 116, 116, 137, 154, 154, 161, 161, 179, 179, 190, 203, 204, 208, 208, 218, 218, 223, 238, 252, 259, 259, 268, 289, 289, 292, 294, 332, 332, 359, 359, 393, 452, 452, 461, 461, 500, 500, 510, 534, 534, 570, 575, 575, 579, 579, 600, 638, 638, 643, 682, 682, 718, 799, 876, 876, 887, 892, 916, 916, 1014, 1040]}}, "density_of_states": {"bin_width_cm-1": 100, "percent_of_modes": [8, 20, 18, 11, 8, 11, 10, 2, 5, 4, 2]}, "mean_frequency_cm-1": 407, "mean_frequency_by_element_cm-1": {"Ca": 188, "Ga": 247, "Nb": 249, "Si": 586, "O": 474}, "debye_temperature_of_the_mean_frequency_K": 781, "widest_gap_cm-1": 69, "branch_groups": [{"branches": 39, "range_cm-1": [0, 393], "kinetic_energy_percent": {"O": 46, "Ca": 23, "Ga": 20}}, {"branches": 6, "range_cm-1": [445, 504], "kinetic_energy_percent": {"O": 83, "Si": 11}}, {"branches": 15, "range_cm-1": [510, 725], "kinetic_energy_percent": {"O": 83}}, {"branches": 1, "range_cm-1": [780, 799], "kinetic_energy_percent": {"O": 95}}, {"branches": 6, "range_cm-1": [868, 963], "kinetic_energy_percent": {"O": 76, "Si": 23}}, {"branches": 2, "range_cm-1": [995, 1040], "kinetic_energy_percent": {"O": 55, "Si": 45}}], "zero_point_energy_meV_per_atom": 75.7, "vibrational_free_energy_meV_per_atom": {"50 K": 75, "100 K": 74, "200 K": 65, "298 K": 49, "600 K": -35, "1000 K": -199}, "vibrational_entropy_J_per_K_mol_atoms": {"50 K": 1.5, "100 K": 5.0, "200 K": 12.5, "298 K": 18.9, "600 K": 33.2, "1000 K": 45.1}, "isochoric_heat_capacity_J_per_K_mol_atoms": {"50 K": 3.0, "100 K": 7.7, "200 K": 14.1, "298 K": 17.9, "600 K": 22.5, "1000 K": 24.0}, "isochoric_specific_heat_at_298_K_J_per_g_K": 0.586, "mean_on_site_force_constant_N_per_m": {"Ca": 106, "Ga": 365, "Nb": 489, "Si": 740, "O": 273}, "rms_displacement_along_one_axis_at_298_K_Å": {"Ca": 0.124, "Ga": 0.08, "Nb": 0.074, "Si": 0.08, "O": 0.105}, "rms_displacement_along_one_axis_at_0_K_Å": {"Ca": 0.056, "Ga": 0.039, "Nb": 0.034, "Si": 0.043, "O": 0.06}, "rms_displacement_by_axis_at_298_K_Å": {"Ca": {"c": 0.098, "perpendicular to c": 0.135}, "Ga": {"c": 0.077, "perpendicular to c": 0.082}, "Nb": {"c": 0.067, "perpendicular to c": 0.077}, "Si": {"c": 0.075, "perpendicular to c": 0.082}, "O": {"c": 0.096, "perpendicular to c": 0.109}}}, "structure": {"cell": {"a": 8.097, "c": 4.98}, "sites": [["Ca", "3e", 0.4236, 0, 0], ["Ga", "3f", 0.7455, 0, 0.5], ["Nb", "1a", 0, 0, 0], ["Si", "2d", "1/3", "2/3", 0.4488], ["O", "2d", "1/3", "2/3", 0.7695], ["O", "6g", 0.0833, 0.225, 0.763], ["O", "6g", 0.1553, 0.6792, 0.3097]], "relaxed_in": "r²SCAN", "starting_structure": "a calculated one from the Materials Project"}, "ground_state": {"method": "r²SCAN", "program": "dft", "energy_above_hull_meV_per_atom": 10, "magnetic_order": "none"}, "notes_on_the_results": {"notes": ["The zone's boundary is listed only where a wave doubles the cell. The softest mode there has 48% of its kinetic energy on Ca, 24% on O and 19% on Ga. Ca moves furthest."]}, "run_times": {"this_property": ["r²SCAN single point (23 atoms, 72 k-points): 23 s on 4 vCPUs (AMD EPYC).", "r²SCAN single point, 109 runs: from 10 s (23 atoms, 72 k-points) to 34 s (46 atoms, 36 k-points) on 16 vCPUs (AMD EPYC), summing to 39 min.", "r²SCAN DFPT permittivity and Born charges with their ground state (23 atoms, 36 k-points, further k-points of its own for the field's response): 20 s on 16 vCPUs (AMD EPYC).", "phonopy, phonon spectrum and thermal properties from given force constants (23 atoms): 6 s on 4 vCPUs (AMD EPYC).", "phonopy, phonon density of states from given force constants (23 atoms): 3 s on 4 vCPUs (AMD EPYC).", "phonopy, phonon dispersion from given force constants (23 atoms): 1 s on 4 vCPUs (AMD EPYC).", "Together these used 11 vCPU-hours."]}}